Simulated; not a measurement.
{"formula": "Bi4MgO9", "space_group": "P2/c", "property": "orbital make-up of the electronic states", "method": {"name": "r²SCAN, with Löwdin's projections of the states", "program": "our DFT code", "known_error": "In our tests on 61 crystals, our DFT code and VASP agreed within 0.05 eV on a centre and 1 point on a share nine times in ten, but another choice of orbitals often changes a share by 10 to 60% of itself, and typically moves a centre by 0.1 eV, or by 0.3 for an early metal's d and 0.7 for a metal's p."}, "notes": ["Our DFT code projects the states on free atoms' orbitals, made orthogonal by Löwdin's method, and our own script averages over energy, so counts and shares are approximate.", "A shell's centre is the mean energy of the middle 80% of its filled states, over all its element's atoms, and its marks are the means around their 10% and 90% points. Its count includes its share of the bonds, so a formally empty shell has one too.", "What a shell has below the lowest energy that is counted, as in the 2s bands of N, O and F, is left out, so its count can be short.", "Energies are from the valence-band top, and states are counted down to −12 eV, or −17 for Bi 6s. A shell may have gaps between its marks, so its centre is a mean and needn't be a level. Weight in a distant band can pull a mark far out, and the centre too.", "The shares of the highest filled and the lowest empty state are means over any states that are degenerate with them. Those within 0.3 eV can differ, since a flatter band nearby can outweigh that state.", "The rest of the states lies in shells that aren't named, such as most elements' outer s, or in no orbital, as between the atoms. Most metals' empty p shells aren't projected on, so their neighbours' counts and shares take in part of that weight.", "These states are calculated without spin–orbit coupling, which would split Bi 6p.", "The remaining notes are on the crystal's structure and ground state.", "The gap in r²SCAN is typically 20 to 30% too narrow, by our tests."], "values": {"filled_shells": {"Bi 6s": {"electrons_per_atom": 1.4, "centre_eV": -8.56, "lower_mark_eV": -10.2, "upper_mark_eV": -2.2}, "Bi 6p": {"electrons_per_atom": 1.2, "centre_eV": -3.79, "lower_mark_eV": -5.2, "upper_mark_eV": -1.8}, "O 2p": {"electrons_per_atom": 5.0, "centre_eV": -2.32, "lower_mark_eV": -5.5, "upper_mark_eV": -0.7}}, "shares_within_0.3_eV_of_the_valence_band_top_percent": {"O 2p": 81, "Bi 6s": 14, "Bi 6p": 4, "the rest": 2}, "shares_within_0.3_eV_of_the_conduction_band_bottom_percent": {"O 2p": 56, "Bi 6s": 29, "Bi 6p": 7, "the rest": 8}, "shares_of_the_highest_filled_state_percent": {"O 2p": 81, "Bi 6s": 14, "Bi 6p": 3, "the rest": 1}, "shares_of_the_lowest_empty_state_percent": {"O 2p": 58, "Bi 6s": 30, "Bi 6p": 5, "the rest": 8}}, "structure": {"cell": {"a": 8.258, "b": 5.659, "c": 11.153, "beta": 130.19}, "sites": [["Bi", "4g", 0.2007, 0.1928, 0.0534], ["Bi", "4g", 0.3741, 0.2682, 0.8515], ["Mg", "2e", 0, 0.2687, 0.25], ["O", "2f", 0.5, 0.0618, 0.25], ["O", "4g", 0.1282, 0.1391, 0.6141], ["O", "4g", 0.1875, 0.3842, 0.2022], ["O", "4g", 0.2405, 0.0095, 0.4132], ["O", "4g", 0.2566, 0.4631, 0.9566]], "relaxed_in": "r²SCAN", "starting_structure": "a calculated one from the Materials Project"}, "ground_state": {"method": "r²SCAN", "program": "our DFT code", "energy_above_hull_meV_per_atom": 68, "magnetic_order": "none"}, "run_times": {"this_property": ["Our DFT code, r²SCAN single point with density of states (28 atoms, 45 k-points, 490-point k-mesh for the density of states): 58 s on 16 vCPUs (AMD EPYC)."]}}